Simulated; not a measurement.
{"formula": "Na2LiCoF6", "space_group": "I4/m", "property": "orbital make-up of the electronic states", "method": {"name": "r²SCAN+U (U = 2.3 eV on Co), with Löwdin's projections of the states", "program": "our DFT code", "known_error": "In our tests on eleven compounds of Cr to Ni, VASP's U, which acts on other orbitals than our DFT code's, gave the d states 1 to 9 points more of the valence edge, in one made the lowest empty state another band's, and moved the d states' centre up by up to 0.4 eV and the anion's p down by up to 0.6 in the five where those were compared, while another choice of orbitals often changes a share by 10 to 60% of itself."}, "notes": ["Our DFT code projects the states on free atoms' orbitals, made orthogonal by Löwdin's method, and our own script averages over energy, so counts and shares are approximate.", "A shell's centre is the mean energy of the middle 80% of its filled states, over all its element's atoms, and its marks are the means around their 10% and 90% points. Its count includes its share of the bonds, so a formally empty shell has one too.", "What a shell has below the lowest energy that is counted, as in the 2s bands of N, O and F, is left out, so its count can be short.", "Energies are from the valence-band top, and states are counted down to −12 eV. A shell may have gaps between its marks, so its centre is a mean and needn't be a level. Weight in a distant band can pull a mark far out, and the centre too.", "The U lowers the filled states of the shell that it acts on and raises the empty ones, so these figures depend on its size.", "The shares of the highest filled and the lowest empty state are means over any states that are degenerate with them. Those within 0.3 eV can differ, since a flatter band nearby can outweigh that state.", "The rest of the states lies in shells that aren't named, such as most elements' outer s, or in no orbital, as between the atoms. Most metals' empty p shells aren't projected on, so their neighbours' counts and shares take in part of that weight.", "The remaining notes are on the crystal's structure and ground state.", "In a compound of low-spin Fe, Co or Ni without moments, the gap in r²SCAN+U can be too wide as well as too narrow."], "structure": {"cell": {"a": 5.256, "c": 7.614}, "sites": [["Na", "4d", 0, 0.5, 0.25], ["Li", "2a", 0, 0, 0], ["Co", "2b", 0, 0, 0.5], ["F", "4e", 0, 0, 0.2589], ["F", "8h", 0.2008, 0.3195, 0]], "relaxed_in": "r²SCAN+U (U = 2.3 eV on Co)", "starting_structure": "a calculated one from the Open Quantum Materials Database"}, "values": {"filled_shells": {"Co 3d": {"electrons_per_atom": 7.0, "centre_eV": -1.81, "lower_mark_eV": -4.4, "upper_mark_eV": -0.1}, "F 2p": {"electrons_per_atom": 5.7, "centre_eV": -2.72, "lower_mark_eV": -4.4, "upper_mark_eV": -1.1}}, "shares_within_0.3_eV_of_the_valence_band_top_percent": {"Co 3d": 62, "F 2p": 37, "the rest": 1}, "shares_within_0.3_eV_of_the_conduction_band_bottom_percent": {"Co 3d": 73, "F 2p": 24, "the rest": 3}, "shares_of_the_highest_filled_state_percent": {"Co 3d": 58, "F 2p": 41, "the rest": 1}, "shares_of_the_lowest_empty_state_percent": {"Co 3d": 75, "F 2p": 20, "the rest": 5}}, "ground_state": {"method": "r²SCAN+U", "program": "our DFT code", "energy_above_hull_meV_per_atom": 13, "magnetic_order": "none"}, "notes_on_the_results": {"notes": ["The remaining notes are on the crystal's structure and ground state.", "The crystal's relaxation began in space group Fm-3m with 10 atoms in the primitive cell, and didn't keep that symmetry."]}, "run_times": {"this_property": ["Our DFT code, r²SCAN+U single point with density of states (20 atoms, 100 k-points, 968-point k-mesh for the density of states): 19 s on 16 vCPUs (AMD EPYC)."]}}